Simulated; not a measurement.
{"formula": "Mg2TiO4", "space_group": "Fd-3m", "property": "point defect", "of": {"defect": "Mg vacancy"}, "method": {"name": "HSE06 supercell at one k-point, with the atoms held where r²SCAN left them after a search in PBEsol, and corrected for its size", "program": "VASP 6.6.1, with our DFT code for the band gap and the permittivities, and pydefect 0.10.1 for the correction", "known_error": "This sort of defect wasn't checked systematically, but donors' levels deeper than 0.1 eV were 0.3 eV from measured ones on average, and anion vacancies' 0.5 eV; it binds localised holes less deeply than our study in r²SCAN, by up to 2 eV in the widest gaps."}, "notes": ["Only the nearest neighbours are listed, so longer bonds may be left out.", "The remaining notes are on the crystal's structure and ground state.", "In a wide-gap oxide of Ti, V, Nb, Ta, Mo or W, the gap in r²SCAN is typically 0 to 15% below the measured edge of absorption, by our tests."], "caution": "Some of these results are doubtful; see the notes after them.", "structure": {"origin_choice": 2, "cell": {"a": 8.378}, "sites": [["Mg", "16c", 0, 0, 0], ["Ti", "8b", 0.375, 0.375, 0.375], ["O", "32e", 0.2482, 0.2482, 0.2482]], "relaxed_in": "r²SCAN", "starting_structure": "a calculated one from the Open Quantum Materials Database"}, "values": {"host_band_gap_eV": 6.3, "stable_charges": null, "transition_levels": [{"charges": "+4/+3", "above_valence_band_eV": 0.15, "below_conduction_band_eV": 6.15}, {"charges": "+3/0", "above_valence_band_eV": null, "below_conduction_band_eV": null}, {"charges": "0/-1", "above_valence_band_eV": 1.46, "below_conduction_band_eV": 4.84}, {"charges": "-1/-2", "above_valence_band_eV": 1.55, "below_conduction_band_eV": 4.75}]}, "ground_state": {"method": "r²SCAN", "program": "our DFT code", "energy_above_hull_meV_per_atom": 0, "magnetic_order": "none"}, "notes_on_the_results": {"notes": ["Charges from +4 to −2 were calculated, in a supercell of 84 atoms whose images lie 10.3 Å apart. There, at one mean-value k-point, away from Γ, VASP relaxed 46 defect structures with PBEsol, and then, with r²SCAN, the best at each charge that the defect held. A relaxation stops, often at its first step in the second functional, once it is predicted to gain under 4 meV more in the first or 8 meV in the second, and that gain is counted. One that runs out of steps may have up to 50 meV left. The size correction (after Kumagai and Oba) uses a static permittivity of 9.6.", "VASP then ran HSE06 on five of the defect's structures and on the perfect cell, with the atoms held. Those are the states that were stable in r²SCAN or might become so. The valence-band top is the perfect cell's highest level, moved by r²SCAN's step from its k-point to the true top, and the gap of 6.3 eV is HSE06's by our DFT code.", "A hybrid can put a charge's structures and spins in another order than r²SCAN does, and tends to favour bonds between anions. So any other one that r²SCAN had relaxed was to be repeated too, if by r²SCAN's differences of energy it would come within 0.2 eV of being stable in HSE06, within 0.5 eV at a charge that HSE06 hadn't yet run, or within 0.8 eV where it has more such bonds than r²SCAN's choice. That added four runs, at a charge of +4, +2 and 0. By those, the charge of 0 comes out stable too. Three further states at a charge of +2 and +1 were left out, since r²SCAN holds their carriers only loosely. One of them may be stable all the same.", "As the Fermi level rises through the gap, the defect's charge seems to go from +4 to +3, then 0, then −1, then −2. (+4/+3) lies 0.15 eV above the valence-band top and 6.15 eV below the conduction-band bottom. (+3/0) isn't settled: at a charge of +2, a further electron may well be held like the one before it, but this method can't show by how much. The charge of 0 may not be stable at all, since the state at a charge of +1 may lie lower. (0/−1) lies 1.46 eV above the valence-band top and 4.84 eV below the conduction-band bottom. (−1/−2) lies 1.55 eV above the valence-band top and 4.75 eV below the conduction-band bottom.", "Counting from the valence-band top, the study from r²SCAN's energies, in the same gap, has (+3/−1) unsettled at 0.82 eV; (−1/−2) at 1.92 eV. That study's energy at a charge of −1 isn't plain r²SCAN's, whose self-interaction tends to spread a carrier. The trapped hole's energy is taken from its orbital, as calculated in the same structure without that carrier. Not all of that study's levels are settled.", "At a charge of −2, its 6 nearest O (at first 2.08 Å away) move about 0.15 Å outwards. At a charge of −1, with one unpaired electron and 74% of the atoms' spin on one O, its 6 nearest O (at first 2.08 Å away) move about 0.15 Å outwards. At a charge of 0, its 6 nearest O (at first 2.08 Å away) move by up to 0.2 Å outwards and 0.3 Å inwards, and two O have formed a bond of 1.49 Å. At a charge of +3, with one unpaired electron and 69% of the atoms' spin on two O, one O atom nearby moves 2.5 Å, into the empty site, and then has 2 O at 1.43 to 1.46 Å. At a charge of +4, one O atom nearby moves 1.9 Å, into the empty site, and then has 2 O at 1.45 to 1.50 Å, and 5 atoms have between them formed 3 O–O bonds of 1.45 to 1.50 Å.", "At a charge of +3, HSE06 leaves a force of 1.6 eV/Å, net of any in the perfect cell, on an atom, so that state might gain up to some tenths of an eV by relaxing. With self-interaction taken out, the study in r²SCAN traps a hole 1.92 eV from the valence-band top, at a charge of −1. Methods can differ by half an eV or more on such a carrier, even on one structure.", "At a charge of 0 or above, the vacancy's holes can bond the anions around it in many ways. So further starting structures brought those anions together, or moved one towards the empty site. The most promising new structures, if any, were also relaxed in r²SCAN, and count where it finds them clearly lower. A still lower one isn't ruled out. That near the valence-band top, and at so high a charge, (+4/+3) may not lie in the gap at all, given the error of the correction for the cell's size.", "These further numbers aren't settled. By HSE06's own states, at +4, +3, 0, −1 and −2, (+3/0) lies 0.74 eV above the valence-band top.", "The charge −1 is stable by only 0.05 eV, which is within this method's error, so it may not be stable at all. In the study in r²SCAN, the last hole at a charge of +4 is bound hardly more deeply, if at all, than one that traps itself in the perfect crystal, which gains 0.57 eV with its self-interaction avoided. So it may belong or pass to the host, and that charge may not be stable. In such a compound of Ti, HSE06's gap may be too wide as well as too narrow, and the levels' depths err with it."]}, "run_times": {"this_property": ["Our DFT code, r²SCAN single point (14 atoms, 4×4×4 k-mesh): 5 s on 4 vCPUs (AMD EPYC).", "Our DFT code, HSE06 single point with band energies (14 atoms, 4×4×4 k-mesh, bands at 1 k-point): 31 s on 16 vCPUs (AMD EPYC).", "Our DFT code, r²SCAN single point with band energies (14 atoms, 5×5×5 k-mesh, bands at 4 k-points): 9 s on 4 vCPUs (AMD EPYC).", "Our DFT code, r²SCAN DFPT Γ-point phonons, permittivity and Born charges with their ground state (14 atoms, 4×4×4 k-mesh, further k-points of its own for the field's response): 22 s on 16 vCPUs (AMD EPYC).", "pydefect, finite-size charge corrections, 59 runs: 2 to 4 s each on 4 vCPUs (AMD EPYC), summing to 2.4 min.", "Its runs, timed or not, include those on the perfect crystal, and the semilocal search for the defect's structures."]}}